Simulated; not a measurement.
{"formula": "Cs3Ac2US6", "space_group": "C2/m", "property": "altermagnetism and spin splitting", "method": {"name": "r²SCAN+rVV10", "program": "dft", "known_error": "Its classing of a given order agreed with a second analysis for all 137 antiferromagnets in our tests, so it is as sure as the calculated order and structure."}, "notes": ["The values leave out spin–orbit coupling.", "The remaining notes are on the crystal's structure and ground state.", "A partly filled 5f shell has several states in r²SCAN, and a calculation can end in one that is up to 0.1 eV per atom above the lowest, with another gap and another ranking of the magnetic orders.", "The moments on uranium are the spins alone, without the orbital moment, which opposes the spin and is usually as large or larger. The real moments on uranium, and their order, may be quite different, or they may vanish.", "r²SCAN puts the filled 5f levels of uranium too high and the empty ones too low, so the real gap may be much wider than r²SCAN's.", "The ground state's two gaps alone don't show whether spin–orbit coupling has inverted the bands.", "With spin–orbit coupling a gap in r²SCAN+rVV10 is usually too narrow, unless the bands are inverted, so it needn't be nearer the real one than the gap without.", "r²SCAN+rVV10 can choose the wrong magnetic order, or give one to a crystal that really has none."], "structure": {"cell": {"a": 7.564, "b": 13.117, "c": 8.437, "beta": 107.46}, "sites": [["Cs", "2a", 0, 0, 0], ["Cs", "4g", 0, 0.3313, 0], ["Ac", "4h", 0, 0.1664, 0.5], ["U", "2d", 0, 0.5, 0.5], ["S", "4i", 0.2445, 0, 0.6925], ["S", "8j", 0.2236, 0.34, 0.6913]], "relaxed_in": "r²SCAN+rVV10", "starting_structure": "a calculated one from the Alexandria database"}, "values": {"is_altermagnet": false, "largest_spin_moment_within_a_sphere_μB": 2.62}, "ground_state": {"method": "r²SCAN+rVV10", "program": "dft", "energy_above_hull_meV_per_atom": 10, "magnetic_order": "antiferromagnetic"}, "notes_on_the_results": {"notes": ["In the calculated order, spins are opposed in 2/3 of the U–U pairs at 7.57 Å and in none at 8.44 Å. The real crystal's pattern can be another.", "It isn't an altermagnet, since a translation takes one spin's atoms to the other's, which makes the two spins' bands the same at every k-point. None of the orders that were searched is one."]}}